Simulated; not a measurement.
{"formula": "K4PH", "space_group": "C2/c", "property": "Bader charges", "method": {"name": "r²SCAN+rVV10, with Bader's analysis of the density", "program": "our DFT code", "known_error": "In our tests on over 100 crystals, our DFT code's and VASP's mean charges of an element differed by 0.01 e in the median, and by about 0.3 e at most, in perchlorates, where our DFT code's match a calculation with all the electrons."}, "notes": ["A Bader charge is not an oxidation state: in a salt it's usually smaller, and in an alloy it also counts how the atoms share the space.", "Our own script averages the atoms' charges, and gives any maximum of the density on a bond between two like atoms of a non-metal or metalloid to those atoms."], "caution": "The crystal's structure or ground state is in some doubt; see the notes after the results.", "values": {"mean_charges_e": {"K": 0.71, "P": -2.04, "H": -0.81}, "mean_basin_volumes_Å3": {"K": 28.8, "P": 65.8, "H": 26.8}}, "structure": {"cell": {"a": 9.632, "b": 15.564, "c": 7.085, "beta": 128.26}, "sites": [["K", "8f", 0.1411, 0.2063, 0.1222], ["K", "8f", 0.2313, 0.4729, 0.2595], ["P", "4e", 0, 0.6319, 0.25], ["H", "4e", 0, 0.0769, 0.25]], "relaxed_in": "r²SCAN+rVV10", "starting_structure": "a calculated one from the Alexandria database"}, "ground_state": {"method": "r²SCAN+rVV10", "program": "our DFT code", "energy_above_hull_meV_per_atom": 56, "magnetic_order": "none"}, "notes_on_the_results": {"notes": ["The remaining notes are on the crystal's structure and ground state.", "At its size, the gap in r²SCAN+rVV10 is typically 20 to 40% too narrow, by our tests, and can be under half the real one."]}, "run_times": {"this_property": ["Our DFT code, r²SCAN+rVV10 single point with Bader charges (12 atoms, 90 k-points): 10 s on 16 vCPUs (Intel Xeon)."]}}